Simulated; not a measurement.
{"title": "Ca dissolved in WSi₂", "series": ["Ca in silicides, on a metal's site", "Ca in silicides, on a non-metal's site", "Guests in WSi₂, on the Si site", "Guests in WSi₂, on the W site"], "method": "Plane-wave PAW DFT in our DFT code, in a neutral periodic cell of the ideal crystal, of fixed size, at 0 K, with no zero-point energy or spin–orbit coupling. The learned potential PET-OMat-S 1.0 proposed starting structures, and gives none of the values. r²SCAN relaxed them with quicker settings: a 2×2×2 k-mesh, a smearing of 0.2 eV, coarser grids, larger cores for a host's late metals, and plane waves that fade out around 390 eV. r²SCAN's energies are single points at those structures, on a 5×5×5 mesh (interpolated from a coarser one) with that cutoff at 390 eV and a search for lower electronic and magnetic states, and are extrapolated from a smearing of 0.1 eV to none. PBEsol, RPBE and optB86b-vdW gave single points on the coarse mesh, with spin only where r²SCAN has moments and with those structures stretched to each one's own lattice, and take r²SCAN's correction for the mesh.", "definitions": "A solution energy is that of putting one guest atom in the crystal, and is positive where that costs energy. The guest comes from face-centred cubic Ca. A removed host atom goes to a reservoir at either of two limits. Each is where the host meets that pure element (body-centred cubic W; diamond-cubic Si) or, if that comes first, where the other element's vacancies cost nothing. Each method has its own limits, which are named as in r²SCAN. These are outer bounds, which ignore antisites, the host's other compounds and any that the guest would form. A relaxation volume is by how much the defect would swell the crystal at a fixed shape (which the bulk modulus also assumes), from the cell's pressure. The strain energy is roughly what that swelling would take off the solution energy, and hasn't been taken off. A route's highest saddle includes the making of any vacancy, and so is its activation energy in equilibrium, along its easiest direction. Routes and sites that aren't listed aren't compared, and may be lower.", "known_errors": "These solution energies haven't been checked against measurements. In compounds, activation energies were on average 51% off the measured ones, and 9 of 10 were too high. That misses our mark for the values. In tests, a final mesh 1.6 times as dense moved 9 solution energies by 0.03 eV on average (0.9% of their size, and 0.06 eV at most). Cells of twice the size moved 15 solution energies by 0.05 eV on average (1.4% of their size, and 0.19 eV at most). VASP in our DFT code's place moved 9 solution energies by 0.01 eV on average (0.3% of their size, and 0.03 eV at most).", "doubts": ["Some of these results are doubtful; see the notes after them."], "host": {"name": "WSi₂", "structure": "tetragonal MoSi₂ type", "space_group": "I4/mmm (139)", "r²SCAN lattice constants, Å": [3.212, 3.212, 7.804], "r²SCAN bulk modulus, GPa": 234, "supercell": "192 sites, at least 15.03 Å from their images", "formation energy, eV per atom": {"r²SCAN": -0.31, "PBEsol": -0.45, "RPBE": -0.3, "optB86b-vdW": -0.31}, "r²SCAN mean Bader charges, e": {"W": 0.09, "Si": -0.04}, "r²SCAN chemical potentials, in eV from the pure elements'": {"W-rich": {"W": 0.0, "Si": -0.47}, "Si-rich": {"W": -0.94, "Si": 0.0}}}, "sites": {"on the W site": {"solution energy, eV": {"against pure W": {"r²SCAN": 4.12, "PBEsol": 3.62, "RPBE": 3.72, "optB86b-vdW": 3.32}, "W-rich": {"r²SCAN": 4.12, "PBEsol": 3.62, "RPBE": 3.72, "optB86b-vdW": 3.32}, "Si-rich": {"r²SCAN": 3.19, "PBEsol": 2.28, "RPBE": 2.81, "optB86b-vdW": 2.4}}, "agreement": "r²SCAN, PBEsol, RPBE and optB86b-vdW put its value against pure W from 3.32 to 4.12 eV, a spread of 19% of r²SCAN's value.", "in r²SCAN": {"guest's nearest atoms' distances, Å": {"Si": [2.69, 2.69, 2.71, 2.71, 2.71, 2.71, 2.71, 2.71, 2.71, 2.71], "W": [3.21, 3.21, 3.21, 3.21]}, "guest's Bader charge, e": 1.07, "guest's Bader volume, Å³": 10.1, "guest's moment, μB": 0.0, "relaxation volume, Å³": 12.3, "those distances in the perfect crystal, Å": {"Si": [2.61, 2.61, 2.61, 2.61, 2.61, 2.61, 2.61, 2.61, 2.61, 2.61], "W": [3.21, 3.21, 3.21, 3.21]}, "guest's distance from the site, Å": 0.0, "largest move of a host atom, Å": 0.11, "strain energy of the fixed cell, eV": 0.04, "atoms around the guest (x y z from it, Å)": "Si 0.00 0.00 2.69; Si 0.00 0.00 -2.69; Si 1.68 -1.68 1.31; Si 1.68 -1.68 -1.31; Si 1.68 1.68 -1.31; Si 1.68 1.68 1.31; Si -1.68 -1.68 -1.31; Si -1.68 -1.68 1.31; Si -1.68 1.68 -1.31; Si -1.68 1.68 1.31; W -3.21 0.00 0.00; W 0.00 -3.21 0.00; W 0.00 3.21 0.00; W 3.21 0.00 0.00"}}, "on the Si site": {"solution energy, eV": {"against pure Si": {"r²SCAN": 3.89, "PBEsol": 3.85, "RPBE": 3.77, "optB86b-vdW": 3.33}, "W-rich": {"r²SCAN": 3.43, "PBEsol": 3.18, "RPBE": 3.32, "optB86b-vdW": 2.87}, "Si-rich": {"r²SCAN": 3.89, "PBEsol": 3.85, "RPBE": 3.77, "optB86b-vdW": 3.33}}, "agreement": "r²SCAN, PBEsol, RPBE and optB86b-vdW put its value against pure Si from 3.33 to 3.89 eV, a spread of 14% of r²SCAN's value.", "in r²SCAN": {"guest's nearest atoms' distances, Å": {"Si": [2.68, 2.69, 2.69, 2.69, 2.69, 3.16, 3.16, 3.16, 3.16], "W": [2.71, 2.78, 2.78, 2.78, 2.78]}, "guest's Bader charge, e": 1.09, "guest's Bader volume, Å³": 9.8, "guest's moment, μB": 0.0, "relaxation volume, Å³": 13.4, "those distances in the perfect crystal, Å": {"Si": [2.58, 2.63, 2.63, 2.63, 2.63, 3.21, 3.21, 3.21, 3.21], "W": [2.61, 2.61, 2.61, 2.61, 2.61]}, "guest's distance from the site, Å": 0.07, "largest move of a host atom, Å": 0.17, "strain energy of the fixed cell, eV": 0.05, "atoms around the guest (x y z from it, Å)": "Si 0.00 0.00 2.68; Si 1.66 1.66 -1.32; Si 1.66 -1.66 -1.32; Si -1.66 1.66 -1.32; Si -1.66 -1.66 -1.32; W 0.00 0.00 -2.71; W 1.68 -1.68 1.44; W 1.68 1.68 1.44; W -1.68 -1.68 1.44; W -1.68 1.68 1.44; Si 3.16 0.00 0.08; Si 0.00 -3.16 0.08; Si 0.00 3.16 0.08; Si -3.16 0.00 0.08"}}}, "compared": {"W-rich": {"lowest of these sites": {"r²SCAN": "Si site", "PBEsol": "Si site", "RPBE": "Si site", "optB86b-vdW": "Si site"}, "each route's highest saddle over the guest on its lowest site, eV": {"by Si vacancies": {"PBEsol": 2.13, "RPBE": 1.87, "optB86b-vdW": 1.98}}}, "Si-rich": {"lowest of these sites": {"r²SCAN": "W site", "PBEsol": "W site", "RPBE": "W site", "optB86b-vdW": "W site"}, "each route's highest saddle over the guest on its lowest site, eV": {"by Si vacancies": {"r²SCAN": 3.24, "PBEsol": 4.36, "RPBE": 3.28, "optB86b-vdW": 3.37}}}}, "notes_on_the_results": {"doubts": ["The route by Si vacancies has doubts, which its own record lists."]}, "run_times": ["r²SCAN relaxation of the perfect supercell, in our DFT code (192 atoms): 130 s on 16 vCPUs (AMD EPYC).", "r²SCAN single points at the full cutoff, on the fine mesh with a search for lower electronic states, and on the coarse mesh, in our DFT code (192 atoms): 956 s on 32 vCPUs (AMD EPYC).", "single points in PBEsol, RPBE, optB86b-vdW, in our DFT code (192 atoms): 189 s on 8 vCPUs (AMD EPYC).", "relaxations of a reference crystal or molecule in each functional, in our DFT code, 8 runs (1 to 8 atoms): 4 to 53 s each on 8 vCPUs (AMD EPYC, Intel Xeon 6975P-C).", "a search for single sites' forms with the learned potential PET-OMat-S 1.0, which only proposes structures, 2 runs (192 atoms): 51 to 52 s each on 4 vCPUs (Intel Xeon).", "r²SCAN relaxations of one site, in our DFT code, 2 runs (192 atoms): 199 to 238 s each on 8 vCPUs (AMD EPYC 9755).", "r²SCAN single points at the full cutoff, on the fine mesh with a search for lower electronic states, and on the coarse mesh, in our DFT code, 2 runs (192 atoms): 45 to 51 s each on one H100.", "single points in PBEsol, RPBE, optB86b-vdW, in our DFT code, 2 runs (192 atoms): 13 s each on one H100."]}